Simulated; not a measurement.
{"fragment": "CH3", "formula": "CH3", "covered_by": "Si*, 24 in the cell, or 15.6 a nm²", "face": "NbSi₂(10-12)", "about": "Part of a network of reactions for the thermal atomic layer deposition of NbSi2 on itself. The slab was cut from the crystal at rev-vdW-DF2's lattice (a = 4.810, c = 6.607 Å), and is 7.6 Å thick, with its lowest 52% of atoms held and Si outermost. In rev-vdW-DF2 it had the lowest surface energy, by only 1 to 3%, of 24 endings of 6 low-index faces that aren't polar, each in its smallest cell, at chemical potentials midway between those of the film's equilibria with its two neighbouring solids. In rev-vdW-DF2's tests of this slab with Cl, CO and an adatom, a finer k-mesh than the energies' moved an energy of adsorption by up to 0.006 eV (0.5%), a wider cell (where the site was the same) by 0.01 eV (1.0%), and more held layers by 0.03 eV (2.5%), where the percentages are of those energies' mean size.", "method": "Plane-wave PAW DFT in our DFT code. rev-vdW-DF2 made the structures and vibrations, from starts that learned potentials proposed, and r²SCAN+rVV10, optB88-vdW and RPBE are single points on those structures. optB88-vdW is close kin to rev-vdW-DF2, so their agreement shows little. RPBE has no dispersion, so it binds large fragments too weakly, to the slab and to each other. A star marks what is adsorbed. Energies are electronic, with no zero-point energy unless they say so. PET-MAD ran with D3 dispersion. The slab is Nb27Si60, with its lowest 45 atoms held, in a cell of 1.53 nm² by 25 Å, with a dipole correction. Its k-mesh is 2×2 shifted for structures and 3×3 shifted for energies, which are extrapolated from a Gaussian smearing of 0.2 eV. Each energy had a search for lower electronic states. rev-vdW-DF2's also tested for a magnet, and the other methods have spin only where it found one. In a bond or a structure the slab's atoms are marked (s) and the layer's (l), and z is from the slab's highest atom under the layer alone. Atoms count as bonded within 1.22 times the sum of their covalent radii plus 0.1 Å, and hollows of different stacking aren't told apart. Wavenumbers are with the slab held still, so by the reduced mass the stretch of a bond to one of its atoms is too low, by up to about half where that atom is much the lighter. The layer is held still too, so the stretch of a heavy atom's bond to one of its light atoms can be several times too low. The layer serves as the surface. Its atoms stay near their places in the lowest arrangement found in which all touch the slab, and none of the slab's moves by over about 1.8 Å. Each energy is taken against that layer alone. Whatever the equation names is added to the whole layer. Whether such a layer would form, or last at a process's temperature, isn't tested here.", "the_layer_alone_in_rev-vdW-DF2": {"copies_by_their_bonds": {"Si to 1 Nb and 1 Si": 9, "Si to 1 Si": 5, "Si to 1 Nb and 3 Si": 3, "Si to 2 Nb and 1 Si": 2, "Si to 2 Nb and 2 Si": 2, "Si to 2 Nb and 4 Si": 1, "Si to 1 Nb and 2 Si": 1, "Si to 2 Si": 1}, "contacts_of_bonding_length_between_copies": {"Si–Si": 39}, "it_rebuilds_the_face": "It moves atoms of the slab by up to about 0.9 Å."}, "known_errors": ["Against 9 binding energies of H, O and small molecules on Ru, Rh and Ir, derived from measurements, the mean absolute error was 0.33 eV (29% of the mean size) in rev-vdW-DF2, 0.49 (43%) in r²SCAN+rVV10, 0.33 (29%) in optB88-vdW and 0.29 (25%) in RPBE. In rev-vdW-DF2, all of them were too strong. RPBE's error is mostly that of NH₃ and two alkanes, which it binds too weakly or not at all. In rev-vdW-DF2, 7 differences between them of over 0.2 eV (0.61 on average) were 25% off, and 100% had the right sign. So rev-vdW-DF2 missed our pass mark (0.2 eV and 25%, with differences under 50% off and 85% right in sign). Trends between faces are barely tested. No measured case had a halogen, a precursor or a large ligand, or was on Mo or a compound.", "That check is of clean faces. Among spectators only two values were checked, water's binding among O on Ru and CO's barrier to burning among O on Rh (with 0.44 of a layer, against the measured 0.5), and the mean absolute error was 0.18 eV (20% of the mean size) in rev-vdW-DF2, 0.33 (37%) in r²SCAN+rVV10, 0.18 (21%) in optB88-vdW and 0.27 (30%) in RPBE. These are too few for a pass.", "A lower arrangement may exist. A fragment that is no step's reactant has seldom had such a start.", "Of 161 random states and tops on covered faces, a search twice as long from another seed found one lower by over 0.1 eV for 29 (18%), by 1.12 eV at most, and only a higher one for 25. It found one for 1 of the 2 that had none.", "In 14 random cases with no spin in the narrower cells, VASP's r²SCAN+rVV10 gave the saddles' heights over their two ends within 0.008 eV of this program's on average (1.0% of their mean size), and 0.04 eV at worst."], "search": "The learned potential PET-MAD relaxed 32 starts, and then 16 changes to the lowest. Another learned potential relaxed the lowest again, with more starts. DFT relaxed 3 of the proposed structures.", "reaction": "CH3(g) → CH3*", "its_energy_eV": {"covered": {"rev-vdW-DF2": -2.87, "r²SCAN+rVV10": -2.9, "optB88-vdW": -2.83, "RPBE": -2.42, "range": "0.48 eV, 17% of their mean size (0.07 eV without RPBE)", "signs": "agree"}, "clean": {"rev-vdW-DF2": -2.55, "r²SCAN+rVV10": -2.52, "optB88-vdW": -2.48, "RPBE": -2.03}}, "rise_from_the_clean_face_eV": {"rev-vdW-DF2": -0.32, "r²SCAN+rVV10": -0.38, "optB88-vdW": -0.35, "RPBE": -0.39, "range": "0.07 eV, 19% of their mean size (0.06 eV without RPBE)", "signs": "agree"}, "in_rev-vdW-DF2": {"bonded": "C to 1 Si", "bonded_on_the_clean_face": "C to 1 Nb and 1 Si; H to 1 Nb", "bonds_to_the_slab_Å": {"C1–Si(l)": [1.89]}, "own_bonds_Å": {"C1–H2": 1.1, "C1–H3": 1.1, "C1–H4": 1.1}, "bader_charge_e": -0.63, "bader_charges_e": {"C1": -0.71, "H2": 0.03, "H3": 0.03, "H4": 0.02}, "work_function_eV": {"the_layer_alone": 4.77, "with_it": 4.57}, "structure_Å": "C1 0.00 0.00 3.73; H2 0.94 -0.38 4.15; H3 -0.82 -0.23 4.42; H4 0.08 1.09 3.63; Si(l) -0.30 -0.81 2.04"}, "doubts": ["Some of these results are doubtful; see the notes after them."], "notes_on_the_results": {"doubts": ["CH3* moves distant atoms of the slab or the layer by up to 0.7 Å, so its energy may include a change of the face itself.", "In rev-vdW-DF2 1 of 3 starts of CH3* didn't stay as they were. The lowest of those moved an atom of the surface by 1.8 Å, 0.01 eV above the given state.", "The layer itself may not last. In rev-vdW-DF2 a structure of it in which a copy rose out of contact with the slab lay 0.68 eV lower, and was set aside."]}, "run_times": ["a search for a fragment's layers with the learned potential PET-MAD (120 atoms): 4,608 s on 16 vCPUs (AMD EPYC).", "anneals by molecular dynamics, and relaxations with a learned potential, and not DFT (111 atoms): 106 s on one shared H100.", "relaxations with a learned potential, and not DFT, 2 runs (111 to 115 atoms): 2 to 16 s each on one shared H100.", "rev-vdW-DF2 relaxation of a slab in our DFT code, 11 runs (111 to 115 atoms): 88 to 308 s each on 16 vCPUs (AMD EPYC, Intel Xeon).", "rev-vdW-DF2 single point on a slab in our DFT code, with a search for lower electronic states, 5 runs (111 to 115 atoms): 44 to 755 s each on 16 vCPUs (AMD EPYC, Intel Xeon).", "a search for a fragment's poses with the learned potential PET-MAD (115 atoms): 449 s on 16 vCPUs (Intel Xeon).", "r²SCAN+rVV10 single point on a slab in our DFT code, with a search for lower electronic states, 3 runs (111 to 115 atoms): 139 to 331 s each on 16 vCPUs (AMD EPYC, Intel Xeon).", "optB88-vdW single point on a slab in our DFT code, with a search for lower electronic states, 3 runs (111 to 115 atoms): 43 to 121 s each on 16 vCPUs (AMD EPYC, Intel Xeon).", "RPBE single point on a slab in our DFT code, with a search for lower electronic states, 3 runs (111 to 115 atoms): 38 to 120 s each on 16 vCPUs (AMD EPYC, Intel Xeon).", "rev-vdW-DF2 force constants of an adsorbate by finite differences in our DFT code (115 atoms): 365 s on 16 vCPUs (AMD EPYC)."]}